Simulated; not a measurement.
{"formula": "RbTlSO4", "space_group": "Cmcm", "property": "effective masses", "method": {"name": "r²SCAN without spin–orbit coupling or phonons, as the bare bands' conductivity masses, averaged over each edge's carriers at 300 K", "program": "The DFT code and BoltzTraP2 26.3.1", "known_error": "Without spin–orbit coupling, masses in compounds of Tl, Pb, Bi, Po or At can be far off, and in our tests on two lead chalcogenides were about four times the measured ones or more."}, "notes": ["A carrier's mass is the harmonic mean over directions.", "The distance to the next band is the least at one k-point, among the states within 0.1 eV of the edge.", "Spin–orbit coupling on its heavy atoms can change the masses markedly.", "Coordinates of k are in the reciprocal axes of the conventional cell.", "The remaining notes are on the crystal's structure and ground state.", "The gap in r²SCAN is typically 20 to 30% too narrow, by our tests.", "With spin–orbit coupling a gap in r²SCAN is usually too narrow, so it needn't be nearer the real one than the gap without."], "caution": "Some of these results are doubtful; see the notes after them.", "structure": {"cell": {"a": 6.057, "b": 10.406, "c": 8.216}, "sites": [["Rb", "4c", 0, 0.3126, 0.25], ["Tl", "4a", 0, 0, 0], ["S", "4c", 0, 0.6549, 0.25], ["O", "8f", 0, 0.2635, 0.6025], ["O", "8g", 0.2003, 0.571, 0.25]], "relaxed_in": "r²SCAN", "starting_structure": "a calculated one from the Alexandria database"}, "values": {"electron_mass_mₑ": 0.6, "electron_masses_by_direction_mₑ": {"along c": 0.34, "along a": 0.79, "along b": 1.2}, "electron_density_of_states_mass_mₑ": 0.66, "effective_density_of_conduction_states_at_300_K_per_cm3": 1.3e+19, "conduction_bottom_at": "Γ", "distance_to_the_next_conduction_band_eV": 0.95, "hole_mass_mₑ": 1.2, "hole_masses_by_direction_mₑ": {"along c": 0.75, "along b": 0.94, "along a": 6.2}, "hole_density_of_states_mass_mₑ": 2.3, "effective_density_of_valence_states_at_300_K_per_cm3": 8.7e+19, "valence_top_at": "Γ", "distance_to_the_next_valence_band_eV": 0.69}, "ground_state": {"method": "r²SCAN", "program": "dft", "energy_above_hull_meV_per_atom": 30, "magnetic_order": "none"}, "notes_on_the_results": {"notes": ["With spin–orbit coupling the valence top is at a point near k = (0.17, 0, 0), so the holes' masses may differ from these."]}, "run_times": {"this_property": ["r²SCAN single point with band energies, 2 runs (14 atoms, 48 k-points): 8 s (bands at 1 k-point) and 18 s (bands at 46 k-points) on 4 vCPUs (Intel Xeon).", "r²SCAN single point with band energies, 5 runs (14 atoms, 48 k-points): from 5 s (bands at 110 k-points) to 36 s (bands at 320 k-points) on 16 vCPUs, summing to 71 s.", "BoltzTraP2, band interpolation and Boltzmann transport (14 atoms, 3 bands, 575 irreducible k-points): 13 s on 4 vCPUs (Intel Xeon).", "Together these used 22 vCPU-minutes."]}}